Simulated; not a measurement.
{"material": "amorphous Ni₄₅Hf₃₁P₂₄", "nominal_atomic_percent": {"Hf": 31.0, "Ni": 45.0, "P": 24.0}, "how_its_cells_were_made": "The learned potential PET-MAD-S 1.6 cooled 6 melts of about 100 atoms (starting temperature 2200 to 2500 K) at 24 to 27 K/ps, with its pressure corrected to DFT's, to 45% of their starting temperature, and then to 300 K in a few ps. VASP, in r²SCAN at one k-point, without spin, then relaxed each glass's atoms and volume at 0 K. So fast a quench leaves more disorder than a real glass has, and the composition may really crystallise or unmix.", "cell": "Number 6 of 6. One cell's values scatter about the glass's.", "atoms_in_the_cell": {"Hf": 31, "Ni": 45, "P": 24}, "structure": {"method": "A learned potential's quench, relaxed in r²SCAN by VASP.", "cubic_cell_side_angstrom": 11.217, "positions_angstrom": {"Hf": [[3.97, 1.98, 6.48], [7.75, 5.98, 7.64], [0.25, 7.67, 4.94], [8.65, 3.31, 5.71], [8.78, 6.45, 1.39], [9.67, 1.93, 1.1], [3.1, 7.09, 8.43], [8.32, 3.8, 9.71], [4.04, 0.88, 3.32], [3.12, 0.42, 11.2], [0.83, 3.52, 6.45], [7.08, 2.29, 3.0], [3.23, 3.89, 10.59], [0.55, 0.22, 8.07], [5.58, 1.78, 9.52], [4.48, 5.87, 4.05], [5.79, 5.01, 0.85], [4.9, 8.93, 3.64], [0.62, 3.34, 3.06], [8.5, 6.69, 4.51], [6.45, 11.14, 1.13], [10.7, 7.9, 7.99], [1.85, 7.41, 0.54], [6.26, 8.64, 8.03], [0.49, 5.06, 9.4], [11.18, 11.09, 3.61], [8.76, 10.87, 7.2], [2.36, 10.09, 5.2], [6.27, 8.25, 0.21], [3.54, 10.29, 8.16], [0.12, 10.15, 0.59]], "Ni": [[4.27, 7.22, 1.65], [1.18, 6.17, 6.95], [5.62, 5.99, 9.32], [5.49, 3.33, 4.71], [0.04, 6.14, 2.46], [8.07, 4.01, 1.2], [2.89, 5.08, 2.17], [6.32, 3.38, 7.12], [2.76, 4.47, 8.02], [1.39, 9.21, 9.65], [6.55, 1.28, 5.65], [10.11, 5.23, 7.16], [10.08, 9.93, 9.52], [1.27, 2.7, 8.9], [6.21, 7.38, 5.74], [2.99, 3.33, 4.3], [1.57, 5.46, 4.43], [9.85, 8.47, 2.81], [4.79, 10.77, 5.72], [1.63, 8.79, 7.15], [10.09, 2.57, 7.81], [10.69, 1.32, 5.71], [4.87, 5.66, 6.96], [10.91, 9.97, 6.04], [10.32, 4.51, 0.59], [7.05, 9.7, 5.47], [8.99, 10.76, 2.23], [6.15, 0.0, 7.69], [2.48, 7.56, 3.25], [0.92, 2.78, 0.27], [9.59, 6.17, 9.77], [9.38, 4.25, 3.16], [6.99, 4.92, 3.28], [2.39, 10.15, 2.54], [8.58, 0.3, 4.56], [4.93, 2.22, 0.98], [8.29, 8.15, 9.3], [8.88, 8.87, 0.45], [8.61, 8.23, 6.63], [9.25, 1.03, 9.51], [2.75, 2.61, 1.79], [7.46, 8.93, 2.68], [2.89, 7.27, 5.65], [3.82, 8.88, 10.38], [7.53, 10.43, 9.66]], "P": [[4.17, 9.71, 1.34], [6.98, 2.44, 0.31], [1.2, 1.03, 1.65], [1.19, 4.93, 0.84], [4.85, 4.06, 8.55], [6.49, 11.03, 3.81], [7.76, 1.93, 7.89], [2.97, 1.43, 8.86], [4.4, 8.61, 6.27], [10.67, 7.93, 10.59], [1.75, 1.51, 5.02], [8.89, 10.99, 0.02], [5.42, 10.42, 9.96], [6.38, 7.0, 2.6], [10.6, 2.67, 9.99], [0.75, 8.6, 2.55], [9.6, 2.0, 3.68], [6.6, 5.08, 5.52], [10.58, 5.17, 4.83], [4.53, 3.57, 2.69], [4.11, 6.6, 10.79], [3.01, 4.93, 5.95], [9.19, 9.36, 4.72], [7.5, 6.25, 10.32]]}}, "density": {"method": "The volume that VASP's r²SCAN gave after the learned potential's quench.", "known_error": "Against 31 measured amorphous metals it was 3% high on average, and its root-mean-square error in a change was 9%.", "g_per_cm3": 10.5}, "resistivity": {"method": "Calculated by the Kubo–Greenwood formula, in r²SCAN without spin, by our plane-wave PAW DFT code, at 500 eV on a shifted 3×3×3 mesh. The formula's delta function is broadened to a half-width of 0.1 eV at 1/e of its height. The conductivity is averaged over the axes. The structure is VASP's relaxed one, with no thermal motion, so the temperature enters only by the Fermi function. Spin–orbit coupling, localisation beyond the cell, and a real sample's impurities, voids and surfaces are left out.", "known_error": "It narrowly missed our bar on 93 measured amorphous metals with under 40% of Mn, Fe and Co. It was about 10% low on average, and the root-mean-square error of the logarithm was 26% (32% among films), against 53% for one constant. By a split made afterwards, the 71 that are based on transition metals give 21% against 28%, with 83% of clearly different pairs in the right order, where our bar is 85%. All ten that measure over 300 µΩ cm came out at 0.4 to 0.7 of that. Only one of the 93 held nitrogen, and none was a boride or phosphide of an early transition metal.", "at_300_k_microohm_cm": 225.0, "at_other_broadenings_microohm_cm": {"0.05 eV": 243.0, "0.2 eV": 226.0, "0.4 eV": 218.0}, "notes_on_the_results": {"cautions": ["The ten checked alloys that were calculated at over 200 µΩ cm came out at 0.5 to 1.4 of their measured values, and mostly too low."]}}, "density_of_states": {"method": "Our sums over the same levels, in r²SCAN without spin, by our plane-wave PAW DFT code, each broadened by exp(−x²/s²) with s = 0.15 eV, and counting both spins.", "known_error": "It wasn't checked against measurements. A measured Sommerfeld coefficient is larger than the bare one, by the electrons' coupling to vibrations and spins.", "at_the_fermi_level_per_ev_and_atom": 0.51}, "run_times": ["r²SCAN ground state and Kubo–Greenwood sums in our DFT code (100 atoms): 353 s on 16 vCPUs (AMD EPYC)."]}